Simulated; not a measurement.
{"formula": "MgScHfS4", "space_group": "Imma", "property": "relaxed structure and formation energy", "method": {"name": "r²SCAN", "program": "dft", "known_error": "On compounds other than oxides and halides in our tests, it missed measured formation enthalpies by 0.06 eV per atom and volumes by 1.6% on average. Its competing phases and elements may have used any of our builds. Put on one zero, their energies agreed within 0.13 meV per atom in nine of ten, but about one magnetic run in fifty ended in another state."}, "notes": ["A learned potential took the relaxation's first steps, and DFT finished it. No distortion of lower symmetry was looked for, except any that an order of spins or orbitals brings, so the crystal may be unstable against one.", "The values with spin–orbit coupling rest on a further run, with no atom moved. All the others leave it out.", "The hull is built from a list of measured and predicted phases of these elements, in the same method. Most of those were relaxed by a learned potential and then loosely by DFT, which in a few left the potential's cell as it was.", "In our tests the cohesive energies of 22 transition metals missed by 0.4 eV per atom on average, and a compound carries its elements' errors in proportion.", "The states at the Fermi level are averaged over about 0.1 eV.", "A label such as S1 counts that element's sites, in the structure's order.", "Our list of phases has no other structure of this formula, so none was compared."], "values": {"formation_energy_eV_per_atom": -1.865, "energy_above_hull_meV_per_atom": 39, "cohesive_energy_eV_per_atom": 5.28, "band_gap_eV": 0.0, "states_at_fermi_level_per_eV_per_atom": 0.37, "unenhanced_sommerfeld_coefficient_mJ_per_K2_per_mol_of_atoms": 0.87, "density_g_per_cm3": 4.17, "volume_Å3_per_atom": 21.37, "magnetic_order": "none", "formation_energy_with_spin_orbit_eV_per_atom": -1.863, "band_gap_with_spin_orbit_eV": 0.0, "states_at_fermi_level_with_spin_orbit_per_eV_per_atom": 0.37, "dimensions_of_bonding": 3, "is_polar": false, "nearest_neighbours_Å": {"Mg–S": 2.42, "Hf–S": 2.56, "Sc–S": 2.59}, "neighbours": {"Mg": "4 S (2 at 2.42 and 2 at 2.44 Å) [MgS₄ tetrahedron]", "Sc": "6 S (4 at 2.59 and 2 at 2.60 Å) [ScS₆ octahedron, angles 85 to 95°]", "Hf": "6 S (2 at 2.56 and 4 at 2.58 Å) [HfS₆ octahedron]", "S1": "1 Mg at 2.44 Å, 2 Hf at 2.58 Å and 1 Sc at 2.60 Å", "S2": "1 Mg at 2.42 Å, 1 Hf at 2.56 Å and 2 Sc at 2.59 Å"}, "shortest_distances_of_other_pairs_Å": {"Hf–Hf": 3.7, "Sc–Hf": 3.76, "Sc–Sc": 3.8}, "lowest_mixture_of_other_formulas": [{"formula": "MgSc2S4", "space_group": "Fd-3m", "share_of_atoms": 0.4, "formation_energy_eV_per_atom": -2.062, "structure_is_from": "the Materials Project"}, {"formula": "ScHf4S8", "space_group": "R-3m", "share_of_atoms": 0.371, "formation_energy_eV_per_atom": -1.87, "structure_is_by_analogy": true}, {"formula": "MgS", "space_group": "Fm-3m", "share_of_atoms": 0.171, "formation_energy_eV_per_atom": -1.677, "structure_is_from": "the Materials Project"}, {"formula": "HfS", "space_group": "P-6m2", "share_of_atoms": 0.057, "formation_energy_eV_per_atom": -1.689, "structure_is_from": "the Materials Project"}], "energy_above_that_mixture_meV_per_atom": 39}, "structure": {"cell": {"a": 7.393, "b": 7.594, "c": 10.656}, "sites": [["Mg", "4e", 0, 0.25, 0.6251], ["Sc", "4a", 0, 0, 0], ["Hf", "4c", 0.25, 0.25, 0.25], ["S", "8h", 0, 0.0136, 0.2442], ["S", "8i", 0.2376, 0.25, 0.0099]], "relaxed_in": "r²SCAN", "before_relaxation": {"source": "a calculated one from the Alexandria database", "space_group": "Imma", "cell": {"a": 7.436, "b": 7.623, "c": 10.672}, "sites": [["Mg", "4e", 0, 0.25, 0.6243], ["Sc", "4a", 0, 0, 0], ["Hf", "4c", 0.25, 0.25, 0.25], ["S", "8h", 0, 0.0146, 0.2449], ["S", "8i", 0.2366, 0.25, 0.0098]]}}, "notes_on_the_results": {"notes": ["Through its 4 S, Mg shares corners with 6 Sc and 6 Hf. Through its 6 S, Sc shares edges with 2 Sc and 4 Hf, and corners with 6 Mg. Through its 6 S, Hf shares edges with 4 Sc and 2 Hf, and corners with 6 Mg.", "The formation energy is relative to hcp Mg, hcp Sc (ferromagnetic in r²SCAN, unlike the real metal; the moments lower that metal by about 40 meV per Sc atom), hcp Hf and orthorhombic S₈.", "No lower state came from starting with parallel or opposed spins."]}, "run_times": {"relaxation_and_ground_state": ["The learned potential PET-MAD, first guess at the structure, which DFT may not use (14 atoms): 14 s on 4 vCPUs (AMD EPYC).", "r²SCAN single point, 3 runs (14 atoms): from 13 s (5×5×5 k-mesh, light settings) to 14 s (128 k-points, light settings) on 4 vCPUs (AMD EPYC), summing to 41 s.", "r²SCAN single point, 9 runs: from 8 s (14 atoms, 5×5×5 k-mesh, spin-polarised, light settings) to 37 s (28 atoms, 64 k-points, spin-polarised, light settings) on 16 vCPUs (AMD EPYC), summing to 2.5 min.", "r²SCAN relaxation (14 atoms, 5×5×5 k-mesh, 4 steps): 11 s on 16 vCPUs (AMD EPYC).", "r²SCAN single point with band energies (14 atoms, 144 k-points, bands at 153 k-points): 14 s on 16 vCPUs (AMD EPYC).", "r²SCAN single point with density of states (14 atoms, 4×4×4 k-mesh, 8×8×8 k-mesh for the density of states): 15 s on 16 vCPUs (AMD EPYC).", "r²SCAN+SOC single point with density of states (14 atoms, 4×4×4 k-mesh, 8×8×8 k-mesh for the density of states): 30 s on 16 vCPUs (AMD EPYC).", "Together these used 62 vCPU-minutes."]}}